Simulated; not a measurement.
{"series": "Loss of H from MH3I as a radical, in the gas", "what_changes": "the central atom, M", "about": "These values are gathered from the members' own records, and the series may have further members that aren't given here. A pair of members is compared in the methods that have both. The methods disagree on it if two put it in opposite orders, each by more than any stated margin, and it's otherwise too close to tell if one is within that margin. Signs are counted likewise. A percentage is null where the mean size is within the margin. Agreement between methods doesn't show that they're right.", "quantities": [{"quantity": "the reaction's enthalpy at 298 K, in kJ/mol", "methods_and_checks": ["Single points, in Gaussian bases, on PBE0-D3(BJ) structures, with shared vibrational and spin–orbit terms. CCSD(T) is in a triple-zeta basis, with MP2's correction to quadruple zeta. A member may never have been made. The check that follows covers only the members that are marked as within it. On 36 measured main-group bond enthalpies (nearly all to H, halogens or alkyls, and none of them to Ga or In), ωB97M-V is off by a mean of 10 kJ/mol (3.1%), and passes the marks that were set beforehand."], "members": [{"member": "CH3I", "note": "It's within the check.", "ωB97M-V": 422.6, "PBE0-D3(BJ)": 407.8, "r²SCAN-D4": 400.9, "ωB97M(2)": 424.1, "CCSD(T)": 421.4}, {"member": "SiH3I", "note": "It's within the check.", "ωB97M-V": 377.5, "PBE0-D3(BJ)": 355.2, "r²SCAN-D4": 355.5, "ωB97M(2)": 377.7, "CCSD(T)": 375.5}, {"member": "GeH3I", "note": "It's within the check.", "ωB97M-V": 336.4, "PBE0-D3(BJ)": 325.6, "r²SCAN-D4": 326.1, "ωB97M(2)": 343.0, "CCSD(T)": 343.6}, {"member": "SnH3I", "note": "It's within the check.", "ωB97M-V": 304.9, "PBE0-D3(BJ)": 292.4, "r²SCAN-D4": 291.6, "ωB97M(2)": 308.3, "CCSD(T)": 307.9}], "agreement": {"margin": 4.0, "all methods": {"on_each_member's_sign": {"agree": 4, "disagree": 0}, "on_each_pair's_order": {"agree": 6, "disagree": 0}}, "PBE0-D3(BJ) against ωB97M-V": {"on_each_member's_sign": {"agree": 4, "disagree": 0}, "on_each_pair's_order": {"agree": 6, "disagree": 0}, "mean_difference": -15.1, "mean_absolute_difference_as_percent_of_the_mean_size": 4.2, "mean_absolute_difference_in_changes_between_members_as_percent_of_their_mean_size": 9.3}, "r²SCAN-D4 against ωB97M-V": {"on_each_member's_sign": {"agree": 4, "disagree": 0}, "on_each_pair's_order": {"agree": 6, "disagree": 0}, "mean_difference": -16.8, "mean_absolute_difference_as_percent_of_the_mean_size": 4.7, "mean_absolute_difference_in_changes_between_members_as_percent_of_their_mean_size": 11.0}, "ωB97M(2) against ωB97M-V": {"on_each_member's_sign": {"agree": 4, "disagree": 0}, "on_each_pair's_order": {"agree": 6, "disagree": 0}, "mean_difference": 2.93, "mean_absolute_difference_as_percent_of_the_mean_size": 0.8, "mean_absolute_difference_in_changes_between_members_as_percent_of_their_mean_size": 5.4}, "CCSD(T) against ωB97M-V": {"on_each_member's_sign": {"agree": 4, "disagree": 0}, "on_each_pair's_order": {"agree": 6, "disagree": 0}, "mean_difference": 1.75, "mean_absolute_difference_as_percent_of_the_mean_size": 0.9, "mean_absolute_difference_in_changes_between_members_as_percent_of_their_mean_size": 8.1}}}, {"quantity": "the length of the bond that breaks, in Å", "methods_and_checks": ["Relaxed in PBE0-D3(BJ), in the DFT code. On 33 measured gas-phase bond lengths, PBE0-D3(BJ) is off by a mean of 0.009 Å (0.5%), and passes the marks that were set beforehand."], "members": [{"member": "CH3I", "PBE0-D3(BJ)": 1.085}, {"member": "SiH3I", "PBE0-D3(BJ)": 1.48}, {"member": "GeH3I", "PBE0-D3(BJ)": 1.523}, {"member": "SnH3I", "PBE0-D3(BJ)": 1.703}]}]}